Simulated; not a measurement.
{"formula": "MgZrO3", "space_group": "Pnma", "property": "Bader charges", "method": {"name": "r²SCAN, with Bader's analysis of the density", "program": "our DFT code", "known_error": "In our tests on over 100 crystals, our DFT code's and VASP's mean charges of an element differed by 0.01 e in the median, and by about 0.3 e at most, in perchlorates, where our DFT code's match a calculation with all the electrons."}, "notes": ["A Bader charge is not an oxidation state: in a salt it's usually smaller, and in an alloy it also counts how the atoms share the space.", "Our own script averages the atoms' charges, and gives any maximum of the density on a bond between two like atoms of a non-metal or metalloid to those atoms.", "The remaining notes are on the crystal's structure and ground state.", "The gap in r²SCAN is typically 20 to 30% too narrow, by our tests."], "caution": "The crystal's structure or ground state is in some doubt; see the notes after the results.", "structure": {"cell": {"a": 5.48, "b": 7.848, "c": 5.328}, "sites": [["Mg", "4c", 0.0369, 0.25, 0.4952], ["Zr", "4a", 0, 0, 0], ["O", "4c", 0.4136, 0.25, 0.3671], ["O", "8d", 0.1727, 0.5715, 0.3324]], "relaxed_in": "r²SCAN", "starting_structure": "a calculated one from the Open Quantum Materials Database"}, "values": {"mean_charges_e": {"Mg": 1.76, "Zr": 2.68, "O": -1.48}, "mean_basin_volumes_Å3": {"Mg": 5.2, "Zr": 9.9, "O": 14.1}}, "ground_state": {"method": "r²SCAN", "program": "our DFT code", "energy_above_hull_meV_per_atom": 131, "magnetic_order": "none"}, "notes_on_the_results": {"notes": ["The remaining notes are on the crystal's structure and ground state.", "Another structure of this formula, one from Alexandria in space group R3c, lies 84 meV per atom below the crystal."]}, "run_times": {"this_property": ["Our DFT code, r²SCAN single point with Bader charges (20 atoms, 180 k-points): 24 s on 4 vCPUs (AMD EPYC)."]}}